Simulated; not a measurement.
{"formula": "Ca8AuP5", "space_group": "I-4", "property": "spin–orbit splittings at the band edges", "method": {"name": "r²SCAN with spin–orbit coupling", "program": "dft", "known_error": "In our tests on 11 semiconductors with no atom heavier than tellurium, r²SCAN's split-off energies were typically 5% under the measured ones (in Carrier and Wei, arXiv:cond-mat/0403409), while its gaps are usually too narrow, and its spin splittings have had only one test against measurement (Sakano et al., arXiv:1205.3005)."}, "notes": ["The bands, and so the gap, were made self-consistent with spin–orbit coupling, with no atom moved.", "Coordinates of k are in the reciprocal axes of the conventional cell.", "The remaining notes are on the crystal's structure and ground state.", "The gap in r²SCAN is typically 20 to 30% too narrow, by our tests.", "With spin–orbit coupling a gap in r²SCAN is usually too narrow, so it needn't be nearer the real one than the gap without."], "structure": {"cell": {"a": 8.809, "c": 8.7}, "sites": [["Ca", "8g", 0.0695, 0.1911, 0.3175], ["Ca", "8g", 0.0741, 0.3339, 0.9432], ["Au", "2a", 0, 0, 0], ["P", "2c", 0, 0.5, 0.25], ["P", "8g", 0.1355, 0.2524, 0.6304]], "relaxed_in": "r²SCAN", "starting_structure": "a guess, made by putting other elements into another crystal's structure, and relaxing or resizing it with learned potentials"}, "values": {"r²SCAN_gap_without_the_coupling_eV": 1.36, "r²SCAN_gap_with_the_coupling_eV": 1.08, "valence_top_at": "near k = (0.04, 0.21, 0)", "conduction_bottom_at": "near k = (0.65, 0, 0.15)", "valence_spin_splitting_meV": 19, "valence_spin_splitting_coefficient_α_eV_Å": "under 0.05", "conduction_spin_splitting_meV": 400}, "ground_state": {"method": "r²SCAN", "program": "dft", "energy_above_hull_meV_per_atom": 0, "magnetic_order": "none"}, "notes_on_the_results": {"notes": ["Without the coupling, neither edge is a threefold level that lies clear of the other bands, so no split-off energy is given.", "Spins at the valence edge: the band's two branches lie 19 meV apart. The edge lies 0.152 Å⁻¹ from Γ, where time reversal makes them meet, and 7.2 meV higher than the band there. Near Γ they have no splitting that is linear in k, or one with a coefficient under 0.05 eV Å. The fit gives about 0.020, which is too small to be resolved here.", "Spins at the conduction edge: the band's two branches lie 397 meV apart. The edge is a valley away from the k-points at which time reversal makes them meet, so it has no linear coefficient. Of such points the band comes nearest to the edge at the zone-boundary point k = (0.5, 0, 0.5), 127 meV higher, near which its branches part by 2αk, with α of 1.17 eV Å roughly along [0 0 1], 0.34 roughly along [0 1 0], and next to nothing at right angles to both."]}, "run_times": {"this_property": ["r²SCAN+SOC single point with band energies (14 atoms, 3×3×3 k-mesh, with a search for the band edges over many further k-points): 29 s on 16 vCPUs (AMD EPYC)."]}}